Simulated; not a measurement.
{"formula": "Y2Pd3Al5", "space_group": "Cmc2_1", "property": "plasma frequency and Fermi velocity", "method": {"name": "r²SCAN", "program": "The DFT code and BoltzTraP2 26.3.1", "known_error": "In our tests on 28 metals, its plasma frequencies missed the measured ones by 13% in the median and were mostly too high, most of all in the magnets Fe and FeSn, at 1.7 and 2.6 times the measured."}, "notes": ["BoltzTraP2 interpolated the bands from 307 irreducible k-points. The sums over the Fermi surface are at 300 K, without spin–orbit coupling. The plasma frequency is Drude's, unscreened. All electrons are taken to have one mean free path λ, which isn't calculated. Correlations that make electrons heavier are left out."], "values": {"plasma_frequency_eV": 3.57, "rms_fermi_velocity_1e5_m_per_s": 4.77, "resistivity_times_mean_free_path_1e-16_ohm_m2": 19.6, "lowest_plasma_frequency_eV": 1.69, "highest_plasma_frequency_eV": 5.15, "resistivity_times_mean_free_path_along_best_axis_1e-16_ohm_m2": 9.75, "resistivity_times_mean_free_path_along_worst_axis_1e-16_ohm_m2": 78.2}, "structure": {"cell": {"a": 4.324, "b": 25.05, "c": 6.688}, "sites": [["Y", "4a", 0, 0.0183, 0], ["Y", "4a", 0, 0.3254, 0.0356], ["Pd", "4a", 0, 0.108, 0.7442], ["Pd", "4a", 0, 0.2729, 0.5523], ["Pd", "4a", 0, 0.4489, 0.7846], ["Al", "4a", 0, 0.1016, 0.3516], ["Al", "4a", 0, 0.2069, 0.8493], ["Al", "4a", 0, 0.2112, 0.2489], ["Al", "4a", 0, 0.373, 0.5098], ["Al", "4a", 0, 0.4452, 0.1766]], "relaxed_in": "r²SCAN", "starting_structure": "a calculated one from the Alexandria database"}, "ground_state": {"method": "r²SCAN", "program": "dft", "energy_above_hull_meV_per_atom": 60, "magnetic_order": "none"}, "notes_on_the_results": {"notes": ["The plasma frequency is 5.15 eV along a, 2.96 along c and 1.69 along b, with a root mean square of 3.57. On their own k-mesh, these sums have 0.39 states per eV and atom at the Fermi level.", "The resistivity times λ is 9.75 × 10⁻¹⁶ Ω m² along a, 26.5 along c and 78.2 along b, with a harmonic mean of 19.6.", "The remaining notes are on the crystal's structure and ground state.", "Another structure of this formula, one from Alexandria in space group Ibam, lies 17 meV per atom below the crystal."]}, "run_times": {"this_property": ["r²SCAN single point with band energies, 5 runs (20 atoms, 120 k-points): from 34 s (bands at 62 k-points) to 2.4 min (bands at 320 k-points) on 16 vCPUs, summing to 5.1 min.", "BoltzTraP2, band interpolation and Boltzmann transport, 3 runs (20 atoms, 12 bands): from 3 s (62 irreducible k-points) to 3 s (307 irreducible k-points) on 4 vCPUs (AMD EPYC), summing to 9 s.", "Together these used 83 vCPU-minutes."]}}